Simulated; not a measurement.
{"formula": "LaRu2RhB2", "space_group": "Cmmm", "property": "surface energy and work function", "of": {"face": "(1 1 0)", "termination": "half a plane of LaRu, with B at 1.59 Å beneath it as cut"}, "method": {"name": "r²SCAN on a slab", "program": "dft", "known_error": "In our r²SCAN tests, work functions were 0.2 eV too low on average and up to 0.7 (37 faces of 16 crystals), and five elements' mean surface energies within 21% of measurement; compounds' are untested."}, "notes": ["The surface stress is rough: in our test on one face of a metal, it went from 0.8 to 1.9 N/m with the mesh and the thickness.", "The cut leaves half of one plane on each side, and a face that ends in a whole plane can have very different values.", "The slab is bare and stoichiometric. A learned potential (PET-OMat) chose its cut and starting positions, from which r²SCAN relaxed it. A reconstruction may have been missed, and no other thickness was tried."], "structure": {"cell": {"a": 5.639, "b": 9.587, "c": 3.008}, "sites": [["La", "2a", 0, 0, 0], ["Ru", "4f", 0.25, 0.25, 0.5], ["Rh", "2c", 0.5, 0, 0.5], ["B", "4i", 0, 0.3269, 0]], "relaxed_in": "r²SCAN", "starting_structure": "a guess, made by putting other elements into another crystal's structure, and relaxing or resizing it with learned potentials", "slab": {"atoms": 36, "thickness_A": 14.6, "surface_cell": {"a": 5.56, "b": 6.02, "gamma": 90.0}}}, "values": {"surface_energy_J_per_m2": 2.22, "work_function_eV": 2.63, "tensile_surface_stress_averaged_over_directions_N_per_m": 2.0, "outer_atoms_move_out_from_slab_middle_A": {"La": -0.4, "Ru": -0.2}}, "ground_state": {"method": "r²SCAN", "program": "dft", "energy_above_hull_meV_per_atom": 28, "magnetic_order": "none"}, "notes_on_the_results": {"notes": ["The cut breaks 23.9 La–Ru (3.16 Å), 17.9 La–B (3.13 to 3.27 Å), 12.0 La–Rh (3.20 Å), 12.0 Ru–B (2.19 Å), 12.0 Ru–Ru (2.82 to 3.01 Å), 6.0 La–La (3.01 Å) and 6.0 Ru–Rh (2.78 Å) bonds per nm², for the two new faces together.", "Another cut of this face gives 2.18 J/m², as the mean of its two sides."]}, "run_times": {"this_property": ["The learned potential PET-OMat, first guess at the structure, which DFT may not use (6 atoms): 8 s on 4 vCPUs (AMD EPYC).", "The learned potential PET-OMat, screening and relaxations of candidate slabs, 3 runs (at most 112 atoms): from 56 s (1 face) to 2.8 min (12 faces) on 16 vCPUs (AMD EPYC), summing to 4.7 min.", "r²SCAN relaxation in a fixed cell, 6 runs (cell with vacuum, 6 steps): from 22 s (18 atoms, 84 k-points) to 93 s (60 atoms, 28 k-points) on 16 vCPUs (AMD EPYC), summing to 5.0 min.", "r²SCAN single point, 11 runs: from 13 s (6 atoms, 2,520 k-points) to 90 s (60 atoms, 60 k-points, cell with vacuum) on 16 vCPUs, summing to 6.3 min.", "r²SCAN single point (6 atoms, 2,200 k-points): 34 s on 4 vCPUs (Intel Xeon).", "Together these used 4.3 vCPU-hours.", "These runs were for 6 cuts of its faces together."]}}